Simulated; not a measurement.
{"formula": "C16H10CdN6S2", "space_group": "P-1", "property": "spin–orbit splittings at the band edges", "method": {"name": "r²SCAN with spin–orbit coupling", "program": "dft", "known_error": "In our tests on 11 semiconductors with no atom heavier than tellurium, r²SCAN's split-off energies were typically 5% under the measured ones (in Carrier and Wei, arXiv:cond-mat/0403409), while its gaps are usually too narrow, and its spin splittings have had only one test against measurement (Sakano et al., arXiv:1205.3005)."}, "notes": ["The bands, and so the gap, were made self-consistent with spin–orbit coupling, with no atom moved.", "The crystal has an inversion, which with time reversal keeps every level twofold, so no band's spins are split.", "Coordinates of k are in the reciprocal axes of the conventional cell.", "The remaining notes are on the crystal's structure and ground state.", "The gap in r²SCAN+rVV10 is typically 20 to 30% too narrow, by our tests."], "values": {"r²SCAN_gap_without_the_coupling_eV": 2.46, "r²SCAN_gap_with_the_coupling_eV": 2.45, "valence_top_at": "near k = (0.25, −0.38, 0.29)", "conduction_bottom_at": "near k = (0.5, 0, 0.46)", "valence_spin_splitting_meV": 0, "valence_spin_splitting_coefficient_α_eV_Å": 0, "conduction_spin_splitting_meV": 0, "conduction_spin_splitting_coefficient_α_eV_Å": 0}, "structure": {"cell": {"a": 5.862, "b": 7.408, "c": 9.184, "alpha": 89.78, "beta": 74.81, "gamma": 87.78}, "sites": [["Cd", "1a", 0, 0, 0], ["C", "2i", 0.0772, 0.2332, 0.4661], ["C", "2i", 0.1335, 0.7229, 0.4276], ["C", "2i", 0.1524, 0.7933, 0.2829], ["C", "2i", 0.2472, 0.1276, 0.5106], ["C", "2i", 0.3229, 0.6111, 0.4637], ["C", "2i", 0.3277, 0.5859, 0.6142], ["C", "2i", 0.4643, 0.2173, 0.0698], ["C", "2i", 0.4988, 0.5236, 0.3501], ["N", "2i", 0.0191, 0.1079, 0.7525], ["N", "2i", 0.2213, 0.0675, 0.6504], ["N", "2i", 0.3578, 0.8489, 0.9162], ["H", "2i", 0.1123, 0.2793, 0.3506], ["H", "2i", 0.1994, 0.656, 0.7048], ["H", "2i", 0.3112, 0.7723, 0.192], ["H", "2i", 0.4137, 0.0892, 0.4302], ["H", "2i", 0.4986, 0.5368, 0.2327], ["S", "2i", 0.2192, 0.3138, 0.049]], "relaxed_in": "r²SCAN+rVV10", "starting_structure": "a measured one from the Crystallography Open Database"}, "ground_state": {"method": "r²SCAN+rVV10", "program": "dft", "energy_above_hull_meV_per_atom": 286, "magnetic_order": "none"}, "notes_on_the_results": {"notes": ["Without the coupling, neither edge is a threefold level that lies clear of the other bands, so no split-off energy is given."]}, "run_times": {"this_property": ["r²SCAN single point, 2 runs (35 atoms): 5 s (32 k-points) and 15 s (112 k-points) on 16 vCPUs (AMD EPYC).", "r²SCAN single point with band energies, 3 runs (35 atoms, 32 k-points): from 7 s (bands at 15 k-points) to 15 s (bands at 106 k-points) on 16 vCPUs (AMD EPYC), summing to 32 s.", "r²SCAN+SOC single point with band energies (35 atoms, 32 k-points, with a search for the band edges over many further k-points): 31 s on 16 vCPUs (AMD EPYC).", "Together these used 22 vCPU-minutes."]}}